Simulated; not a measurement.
{"formula": "Pd7Sn3", "space_group": "C2/m", "property": "Mössbauer parameters", "of": {"nucleus": "119Sn"}, "method": {"name": "r²SCAN", "program": "dft", "known_error": "In our tests its isomer shifts missed 27 measured ones by 0.12 mm/s on average, and its splittings were typically a quarter off, and too large for tin(II)."}, "notes": ["The parameters are for atoms at rest. Velocities are for the γ ray of 23.87 keV. The splitting has the sign of eQVzz, for the excited level's tabulated quadrupole moment Q of −132 mb (Stone, IAEA, INDC(NDS)-0833, 2021). A site's number counts its element's sites in the structure's order.", "The isomer shift is against CaSnO₃ or SnO₂, from the density at the nucleus by a straight line that is fitted to the measured shifts of 27 sites. How well it ranks similar crystals hasn't been tested.", "Spin–orbit coupling is left out, which can move the gradients at and beside Sn. In our tests it moved some heavy elements' by next to nothing, and Bi's in Bi₂Se₃ by over half."], "structure": {"cell": {"a": 14.358, "b": 4.17, "c": 5.686, "beta": 103.99}, "sites": [["Pd", "2a", 0, 0, 0], ["Pd", "4i", 0.2026, 0, 0.6326], ["Pd", "4i", 0.3831, 0, 0.1445], ["Pd", "4i", 0.4124, 0, 0.6631], ["Sn", "2c", 0, 0, 0.5], ["Sn", "4i", 0.1914, 0, 0.1534]], "relaxed_in": "r²SCAN", "starting_structure": "a calculated one from the Alexandria database"}, "values": {"sites": {"Sn1": {"isomer_shift_mm_per_s": 1.64, "quadrupole_splitting_mm_per_s": -0.68, "Vzz_1e21_V_per_m2": 8.09, "asymmetry": 0.31, "Vzz_axis": "at 80° to its shortest bond (to Pd)"}, "Sn2": {"isomer_shift_mm_per_s": 1.58, "quadrupole_splitting_mm_per_s": -0.91, "Vzz_1e21_V_per_m2": 10.2, "asymmetry": 0.73, "Vzz_axis": "at 69° to its shortest bond (to Pd)"}}, "mean_isomer_shift_mm_per_s": 1.6}, "ground_state": {"method": "r²SCAN", "program": "dft", "energy_above_hull_meV_per_atom": 33, "magnetic_order": "none"}, "notes_on_the_results": {"notes": ["By Löwdin's projections, Sn1's valence shell holds 1.39 s and 2.57 p electrons, of which the p orbital along the axis of Vzz holds 0.83 electrons, and the two across it 0.87 each on average; Sn2's valence shell holds 1.36 s and 2.65 p electrons, of which the p orbital along the axis of Vzz holds 0.81 electrons, and the two across it 0.92 each on average. These counts move charge from anions to cations, so they compare only between sites with like neighbours, and to about 0.03 electron. In our tests an imbalance of under 0.2 electron followed the gradient poorly. In a few test crystals an s electron was worth about +3.6 mm/s of shift, and a p electron −0.4."]}, "run_times": {"this_property": ["r²SCAN single point with electric field gradients, 2 runs (10 atoms): 31 s (1,296 k-points) and 66 s (2,646 k-points) on 16 vCPUs (AMD EPYC).", "r²SCAN single point (10 atoms, 576 k-points): 22 s on 16 vCPUs (AMD EPYC).", "Together these used 32 vCPU-minutes."]}}